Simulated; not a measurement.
{"formula": "Ti3W", "space_group": "P2_1/m", "property": "optical response and colour of a metal", "method": {"name": "r²SCAN", "program": "dft", "known_error": "In our tests on 21 metals, its reflectance near 633 nm missed the measured one by 4 percentage points in the median, but by 19 to 28 in copper, TiN and AuAl₂, and in an earlier test by 38 in VN."}, "notes": ["The spectrum is that of independent particles, without local fields or spin–orbit coupling. The free electrons' damping isn't calculated, but taken as 0.1 eV. The transitions between bands are smeared by 0.1 eV, and their lifetimes, which would smooth peaks and dips, are left out.", "A reflectance is a flat surface's at normal incidence, and the colour is that of its mirror reflection in daylight. They and ε are means over polarisations. The film is free-standing and has that mean ε, and the sunlight is AM1.5G. The sphere is far smaller than the wavelength, and a value for a range is a mean over photon energy.", "The lowest plasmon is taken as the first energy at which ε₁ rises through zero with an ε₂ under 2, or under 5 if that zero is sharp. The strongest peak of energy loss can lie far higher. Over 8 eV ε₁ often grazes zero, so the plasmon can be many eV wide, and another zero could have counted. Its energy hasn't been tested against measurement."], "values": {"unscreened_plasma_energy_of_free_electrons_eV": 3.96, "least_unscreened_plasma_energy_over_polarisations_eV": 3.02, "polarisation_of_plasmon_and_onset": "in the direction in which the crystal conducts best", "lowest_plasmon_eV": 14.7, "interband_onset_eV": null, "reflectance_percent": {"450 nm": 50, "550 nm": 52, "633 nm": 54, "650 nm": 54}, "permittivity_at_633_nm": {"ε1": 0.5, "ε2": 20}, "interband_ε2": {"0.5 eV": 96, "0.75 eV": 56, "1 eV": 38, "1.25 eV": 27, "1.5 eV": 25, "2 eV": 20, "3 eV": 16, "5 eV": 11}, "colour_CIELAB": {"L*": 77, "a*": 1, "b*": 2, "C*": 2}, "sunlight_absorbed_by_an_opaque_piece_percent": 40, "daylight_through_a_10_nm_film_percent": 23, "width_of_hyperbolic_range_eV": 0.0, "absorption_of_a_small_sphere_in_water_um2_per_um3": {"400 to 700 nm": 13, "700 to 1350 nm": 5.2}, "mean_interband_ε2_from_800_to_2500_nm": 44}, "structure": {"cell": {"a": 6.652, "b": 3.165, "c": 7.103, "beta": 115.94}, "sites": [["Ti", "2e", 0.0213, 0.25, 0.3516], ["Ti", "2e", 0.5862, 0.25, 0.3794], ["Ti", "2e", 0.7994, 0.25, 0.8746], ["W", "2e", 0.3278, 0.25, 0.8862]], "relaxed_in": "r²SCAN", "starting_structure": "a calculated one from the Alexandria database"}, "ground_state": {"method": "r²SCAN", "program": "dft", "energy_above_hull_meV_per_atom": 69, "magnetic_order": "none"}, "notes_on_the_results": {"notes": ["The free electrons' plasma energy is 3.96 eV (5.1 along b, 3.5 nearly perpendicular to the bc plane and 3.0 at 4° from c). The plasmon is given for light polarised in the direction in which the crystal conducts best. That polarisation's ε₁ first rises through zero at 1.81 eV, but with an ε₂ of 20 that is too damped to count as a plasmon. The lowest zero that is sharp, or has little loss, is the plasmon at 14.70 eV.", "Up to 8 eV, the mean ε₂ of the transitions between bands has a local peak of 20 at 3.8 eV. For light polarised in the direction in which the crystal conducts best, the ε₂ of the transitions between bands is already over 1 at 0.3 eV, the lowest energy that is looked at, so no onset is given. A clear window, in which it stays under 1 just above the plasmon, is looked for only where the plasmon lies under 5 eV.", "At 633 nm, by axis, ε is −1.8 + 20i nearly perpendicular to the ab plane, 0.39 + 20i along b and 2.9 + 21i at 7° from a. Depending on the polarisation, the reflectance runs from 52 to 55%, a contrast of 3 points.", "The absorption of a small sphere of it in water has no strong, clear peak between 0.5 and 5 eV, but rises to 42 μm² per μm³ by 5 eV. The sphere's plasmon needs ε₁ near −3.5 and a small ε₂.", "From 1.72 eV to 2.17 eV, ε₁ is negative for one polarisation and positive for another, and that is the widest of several such stretches. But to count as hyperbolic it has to be larger in size than ε₂ in both, and no such range is 0.05 eV wide. Within that stretch it comes nearest at 1.90 eV, where ε is −2.1 + 20i nearly perpendicular to the ab plane and 2.1 + 20i at 7° from a."]}, "run_times": {"this_property": ["r²SCAN single point with independent-particle optics (8 atoms, 420 k-points, 81 empty bands): 20 min on 4 vCPUs (AMD EPYC)."]}}